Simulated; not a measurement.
{"material": "amorphous SiO₂/largely crystalline HfO₂ with an oxide layer of Te", "family": "dipole layers between amorphous silica and largely crystalline hafnia", "design": {"dopant": "Te", "codopant": null, "share": 50}, "added_cations_1e14_per_cm2": {"Te": 7.26}, "method": "Learned potentials made this structure. NEP89 quenched the two films, and PET-MAD relaxed them, and then, with every mass set to 25 u, melted the middle of the stack at 5000 K, held it at 3200 K for 4.5 ps, cooled it to 1400 K in 9 ps and then to 100 K, and relaxed it. r²SCAN at 500 eV (PAW, Γ point, dipole correction) then relaxed it for up to 12 steps, towards 0.12 eV/Å. Atoms tagged 0 stayed where the potentials put them, and those tagged 2 moved as one body. The undoped stacks' and crystalline oxides' values were calculated beforehand in the DFT code, with the same PAW files. A threshold shift is the vacuum step of a blank, which is the same stack with a layer of HfO₂, less this stack's.", "check_against_measurements": "This method missed its check: for six elements, differences between mean shifts were 0.32 V off, where 0.25 was allowed and predicting no change gives 0.44. That supports a large change's direction, and not its size. The other quantities are unchecked. No measured shift was compared for Te.", "limits": "There is no silicon channel, gate metal or fixed charge, and the layer was put at the interface by hand. The potentials have no explicit long-range electrostatics. PET-MAD's energies favour large dipoles more than r²SCAN's do, so it probably exaggerates differences between layers. The slab's free faces can set its gap. The melt's height is fixed by an assumed volume for each oxide, which the added thickness mostly repeats.", "note": "This is one small glass. Its step scatters from glass to glass by 0.6 to 1.2 V, depending on the layer, so only the mean of many is a prediction. A state's shares are as the DFT code divides it among the atoms, and another division would give other shares.", "zero_of_the_shifts": "The blank only adds HfO₂ to HfO₂, which should shift nothing, yet its vacuum step lies 0.26 ± 0.05 V from that of the stack with no layer, for an unknown cause. So the zero of these shifts is unsure by about that much, and those from the blank were mostly more negative than the measured ones.", "threshold_shift_of_all_cells_V": {"mean": -0.907, "standard_error": 0.072, "cells": 128, "mean_from_the_stack_with_no_layer": -0.642}, "r2SCAN": {"vacuum_step_hafnia_less_silica_eV": 0.042, "slab_gap_eV": 2.504, "highest_filled_state_shares": {"Si": 0.0, "O": 0.95, "Hf": 0.05, "Te": 0.0}, "lowest_empty_state_shares": {"Si": 0.04, "O": 0.41, "Hf": 0.01, "Te": 0.53}, "threshold_shift_V": -1.643, "largest_force_left_eV_per_angstrom": 0.046, "dopants": {"Te": {"effective_coordination_number": 3.19, "oxygen_bond_angstrom": 1.92, "share_of_its_oxygens_on_Si": 0.38, "share_of_its_oxygens_on_Hf": 0.65}}, "Si_O_Si_bridges": 42, "oxygens_on_one_Si": 13, "O_O_bonds": 0}, "structure_from_the_learned_potentials": {"cell_angstrom": [10.5, 10.5, 30.0], "elements": "Si Si Si Si O Si O O O O O O O O Si O Si O O O O Si Si O Si O Si Si O Si O Si O O Si O O Si Si O Si O O O Si O Si O O O O O O O O Si O O O Si O O O O O O Si O O O Si O O O O Hf Hf Hf O O Hf O Hf O Hf O O Hf O O Hf Hf O O Hf Hf O O Hf Hf O O O O Hf O O Hf O Hf O O Hf O O O O O O O Hf O O O O Hf Hf O O O O O Hf Hf O O O O O O O O Hf Hf O Te O O Te O Te O Te Te O O O O Te O O Te O O O Te O O", "tags": "101101010100101010011001100100000010100100011100110111110010110101011110122222222111122111122121111111221112212121212212111211212211122212122222111111111111111111111111", "positions_angstrom": [[4.927, 0.375, 13.821], [0.029, 0.477, 6.261], [5.7, 1.086, 10.887], [1.375, 0.85, 9.85], [0.359, 4.674, 5.622], [10.007, 3.024, 11.091], [9.82, 3.483, 7.644], [0.166, 1.795, 10.287], [0.684, 6.24, 7.831], [5.46, 2.345, 18.788], [0.181, 1.954, 5.609], [3.672, 9.9, 7.913], [10.396, 7.254, 10.187], [10.15, 7.222, 5.632], [4.631, 3.769, 9.568], [7.643, 7.976, 5.71], [10.336, 6.043, 9.142], [6.54, 6.491, 7.508], [8.519, 3.264, 5.341], [5.033, 10.485, 9.928], [1.475, 8.245, 12.092], [5.299, 6.483, 8.52], [2.772, 0.63, 7.311], [3.281, 0.384, 14.116], [8.085, 9.843, 11.582], [7.267, 3.893, 7.563], [9.726, 9.904, 8.782], [1.878, 4.617, 10.768], [4.418, 3.445, 8.012], [9.18, 8.419, 6.137], [9.658, 9.838, 5.461], [4.358, 3.107, 6.442], [4.987, 6.878, 5.43], [2.139, 1.494, 8.54], [2.373, 7.087, 17.663], [1.559, 10.446, 6.469], [4.16, 7.736, 12.27], [0.732, 6.16, 6.201], [6.57, 6.749, 5.92], [5.314, 7.992, 9.103], [3.713, 6.039, 6.092], [9.44, 8.628, 7.756], [3.912, 6.239, 7.696], [5.5, 2.602, 10.291], [4.289, 9.235, 9.252], [2.478, 6.06, 11.196], [8.556, 4.02, 8.518], [9.779, 0.637, 7.705], [4.911, 0.964, 12.307], [10.328, 6.373, 12.69], [2.232, 6.563, 5.7], [2.297, 0.652, 11.229], [5.334, 5.267, 9.636], [9.309, 8.742, 12.083], [8.764, 3.437, 10.065], [10.446, 7.707, 11.738], [7.074, 5.351, 5.27], [8.817, 5.601, 8.841], [9.407, 2.567, 12.514], [9.993, 3.36, 6.032], [0.699, 4.778, 9.689], [3.759, 7.356, 16.875], [3.708, 4.437, 5.744], [0.736, 9.922, 9.436], [3.584, 1.677, 6.353], [0.925, 3.738, 11.777], [7.146, 3.866, 5.938], [3.178, 3.768, 10.319], [3.063, 8.543, 10.072], [8.676, 9.862, 9.982], [2.811, 7.645, 11.376], [5.812, 2.971, 5.708], [0.921, 5.613, 20.923], [0.6, 6.841, 24.677], [7.604, 6.841, 24.67], [4.103, 0.222, 23.2], [5.852, 2.887, 24.3], [7.603, 0.224, 23.201], [5.852, 4.357, 22.907], [9.355, 6.886, 22.714], [9.352, 2.886, 24.307], [2.327, 3.279, 18.945], [2.366, 1.831, 20.601], [8.345, 5.894, 16.312], [0.576, 9.555, 19.484], [5.854, 6.885, 22.714], [9.353, 4.358, 22.916], [4.123, 4.391, 19.387], [0.622, 0.478, 21.051], [0.981, 8.389, 20.935], [9.622, 7.256, 16.934], [7.603, 5.472, 23.197], [7.599, 4.034, 24.727], [1.711, 0.781, 18.757], [0.603, 5.474, 23.203], [7.839, 5.224, 19.264], [4.157, 2.858, 20.757], [9.312, 0.352, 19.175], [9.001, 4.052, 15.962], [9.572, 10.197, 14.914], [9.019, 3.584, 19.773], [9.651, 8.461, 18.549], [2.349, 1.638, 22.718], [2.352, 9.61, 22.916], [9.412, 1.782, 20.648], [7.746, 3.847, 14.486], [8.88, 1.652, 15.045], [0.601, 0.224, 23.203], [5.854, 1.634, 22.717], [7.926, 9.676, 18.276], [2.349, 6.889, 22.719], [6.244, 9.923, 19.598], [4.103, 5.473, 23.198], [0.385, 0.388, 16.376], [4.104, 6.839, 24.673], [5.889, 5.113, 18.897], [9.352, 9.609, 22.911], [4.103, 4.032, 24.726], [0.672, 2.931, 20.82], [5.853, 9.607, 22.91], [5.622, 1.313, 20.584], [0.633, 0.061, 13.567], [9.751, 5.731, 18.452], [0.602, 1.592, 24.678], [0.077, 3.067, 17.369], [0.538, 4.412, 19.424], [2.352, 2.886, 24.303], [1.149, 6.764, 16.65], [7.601, 9.283, 24.728], [0.599, 9.284, 24.728], [2.01, 8.349, 18.589], [4.304, 7.948, 20.089], [2.408, 7.05, 20.632], [2.351, 8.137, 24.304], [4.103, 9.281, 24.727], [0.603, 4.035, 24.73], [7.249, 0.822, 11.18], [7.603, 1.592, 24.677], [3.952, 0.346, 21.042], [4.102, 1.59, 24.672], [2.353, 4.359, 22.914], [9.352, 1.638, 22.72], [5.853, 8.135, 24.3], [9.352, 8.136, 24.3], [5.365, 9.301, 14.08], [6.162, 2.306, 17.004], [0.101, 4.904, 14.969], [2.482, 5.868, 18.776], [5.86, 7.754, 13.101], [8.309, 0.006, 13.231], [1.466, 1.789, 17.124], [8.538, 9.094, 16.349], [7.752, 2.122, 13.503], [6.118, 8.09, 20.452], [7.609, 5.691, 21.053], [3.849, 5.502, 21.012], [4.874, 6.422, 14.559], [6.732, 8.853, 11.72], [1.929, 1.248, 13.04], [7.664, 3.429, 17.412], [10.239, 7.908, 14.937], [5.189, 6.118, 16.406], [5.839, 1.287, 14.738], [7.058, 0.696, 17.297], [7.148, 7.657, 18.804], [0.896, 6.469, 14.333], [7.573, 1.038, 21.102], [4.218, 4.586, 16.853]]}, "structure_after_r2SCAN": {"cell_angstrom": [10.5, 10.5, 30.0], "elements": "Si Si Si Si O Si O O O O O O O O Si O Si O O O O Si Si O Si O Si Si O Si O Si O O Si O O Si Si O Si O O O Si O Si O O O O O O O O Si O O O Si O O O O O O Si O O O Si O O O O Hf Hf Hf O O Hf O Hf O Hf O O Hf O O Hf Hf O O Hf Hf O O Hf Hf O O O O Hf O O Hf O Hf O O Hf O O O O O O O Hf O O O O Hf Hf O O O O O Hf Hf O O O O O O O O Hf Hf O Te O O Te O Te O Te Te O O O O Te O O Te O O O Te O O", "tags": "101101010100101010011001100100000010100100011100110111110010110101011110122222222111122111122121111111221112212121212212111211212211122212122222111111111111111111111111", "positions_angstrom": [[4.918, 0.448, 13.838], [0.029, 0.477, 6.261], [5.624, 1.114, 10.862], [1.357, 0.896, 9.87], [0.359, 4.674, 5.622], [9.984, 3.098, 11.102], [9.82, 3.483, 7.644], [0.156, 1.846, 10.333], [0.684, 6.24, 7.831], [4.957, 2.909, 18.622], [0.181, 1.954, 5.609], [3.672, 9.9, 7.913], [10.319, 7.385, 10.152], [10.15, 7.222, 5.632], [4.573, 3.813, 9.563], [7.643, 7.976, 5.71], [10.302, 6.135, 9.144], [6.54, 6.491, 7.508], [8.519, 3.264, 5.341], [4.948, 10.468, 9.963], [1.461, 8.406, 12.032], [5.299, 6.483, 8.52], [2.772, 0.63, 7.311], [3.264, 0.287, 14.06], [8.051, 10.019, 11.531], [7.267, 3.893, 7.563], [9.726, 9.904, 8.782], [1.852, 4.715, 10.852], [4.418, 3.445, 8.012], [9.18, 8.419, 6.137], [9.658, 9.838, 5.461], [4.358, 3.107, 6.442], [4.987, 6.878, 5.43], [2.139, 1.494, 8.54], [1.959, 7.754, 17.573], [1.559, 10.446, 6.469], [4.156, 8.026, 12.209], [0.732, 6.16, 6.201], [6.57, 6.749, 5.92], [5.318, 7.997, 9.096], [3.713, 6.039, 6.092], [9.44, 8.628, 7.756], [3.912, 6.239, 7.696], [5.372, 2.628, 10.304], [4.26, 9.212, 9.25], [2.472, 6.126, 11.368], [8.556, 4.02, 8.518], [9.779, 0.637, 7.705], [4.893, 0.983, 12.303], [10.208, 6.68, 12.713], [2.232, 6.563, 5.7], [2.297, 0.694, 11.221], [5.332, 5.279, 9.636], [9.394, 9.083, 12.005], [8.748, 3.448, 10.046], [10.414, 7.933, 11.676], [7.074, 5.351, 5.27], [8.817, 5.601, 8.841], [9.279, 2.834, 12.516], [9.993, 3.36, 6.032], [0.644, 4.926, 9.814], [3.283, 7.94, 16.658], [3.708, 4.437, 5.744], [0.711, 9.962, 9.47], [3.584, 1.677, 6.353], [0.924, 3.767, 11.815], [7.146, 3.866, 5.938], [3.112, 3.893, 10.277], [3.009, 8.461, 9.974], [8.597, 9.929, 9.896], [2.791, 7.732, 11.39], [5.812, 2.971, 5.708], [0.397, 6.272, 20.73], [0.066, 7.512, 24.566], [7.07, 7.511, 24.559], [3.569, 0.892, 23.089], [5.318, 3.557, 24.189], [7.069, 0.894, 23.09], [5.318, 5.028, 22.796], [8.821, 7.556, 22.604], [8.818, 3.556, 24.196], [1.795, 3.923, 18.823], [1.856, 2.478, 20.515], [7.881, 6.516, 15.982], [0.108, 10.179, 19.37], [5.32, 7.555, 22.604], [8.819, 5.028, 22.805], [3.606, 5.022, 19.278], [0.112, 1.123, 20.936], [0.489, 9.028, 20.819], [9.138, 7.83, 16.798], [7.069, 6.142, 23.086], [7.065, 4.704, 24.616], [1.28, 1.414, 18.682], [0.069, 6.144, 23.092], [7.318, 5.865, 19.192], [3.662, 3.48, 20.611], [8.832, 0.927, 19.089], [8.574, 4.67, 15.904], [9.39, 10.59, 14.835], [8.472, 4.203, 19.671], [9.223, 9.024, 18.432], [1.815, 2.308, 22.607], [1.818, 10.28, 22.805], [8.891, 2.397, 20.546], [7.559, 4.195, 14.306], [8.611, 1.982, 14.972], [0.067, 0.894, 23.092], [5.32, 2.305, 22.606], [7.496, 10.255, 18.16], [1.815, 7.559, 22.608], [5.784, 10.509, 19.46], [3.569, 6.143, 23.088], [0.068, 0.868, 16.378], [3.57, 7.509, 24.562], [5.394, 5.707, 18.837], [8.818, 10.279, 22.8], [3.569, 4.702, 24.615], [0.142, 3.57, 20.702], [5.319, 10.277, 22.8], [5.105, 1.918, 20.45], [0.585, 0.428, 13.582], [9.19, 6.235, 18.193], [0.068, 2.262, 24.567], [-0.449, 3.572, 17.31], [0.002, 5.003, 19.303], [1.818, 3.556, 24.192], [0.693, 7.407, 16.616], [7.067, 9.953, 24.617], [0.065, 9.954, 24.617], [1.61, 9.019, 18.491], [3.883, 8.531, 19.979], [1.916, 7.684, 20.529], [1.817, 8.807, 24.193], [3.569, 9.951, 24.616], [0.069, 4.705, 24.619], [7.192, 0.931, 11.042], [7.069, 2.262, 24.566], [3.425, 0.983, 20.917], [3.568, 2.26, 24.561], [1.819, 5.029, 22.803], [8.818, 2.308, 22.61], [5.319, 8.805, 24.189], [8.818, 8.806, 24.19], [5.5, 9.431, 14.126], [5.692, 2.84, 16.874], [-0.188, 5.422, 15.074], [2.075, 6.531, 18.658], [5.824, 7.875, 13.098], [8.219, 0.298, 13.126], [1.008, 2.385, 17.054], [8.164, 9.646, 16.23], [7.596, 2.437, 13.425], [5.679, 8.704, 20.357], [7.082, 6.377, 20.953], [3.317, 6.123, 20.908], [4.631, 6.757, 14.534], [6.77, 8.956, 11.756], [2.055, 1.354, 13.03], [7.091, 4.084, 17.208], [9.893, 8.389, 14.816], [4.773, 6.706, 16.411], [5.683, 1.524, 14.705], [6.7, 1.34, 17.253], [6.703, 8.218, 18.702], [0.636, 6.948, 14.416], [7.048, 1.682, 20.97], [3.784, 5.187, 16.813]]}, "run_times": ["melt and quench of 2 cells with the learned potential PET-MAD, 64 runs (168 atoms): 2,813 to 6,024 s each on 4 vCPUs (AMD EPYC, Intel Xeon).", "r²SCAN relaxation, 128 runs (168 atoms): 122 to 810 s each on 16 vCPUs (AMD EPYC, Intel Xeon).", "HSE06 single point, 4 runs (168 atoms): 427 to 714 s each on 16 vCPUs (AMD EPYC, Intel Xeon)."]}